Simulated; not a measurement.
{"formula": "MnGaMoO6", "space_group": "P4_2nm", "property": "dielectric response", "method": {"name": "r²SCAN+U (U = 1.7 eV on Mn and 2.7 eV on Mo) finite displacements for the vibrations and the Born charges, by forces and Berry phases, and HSE06 perturbation theory for the electronic permittivity, at 0 K, in its magnetic order", "program": "dft", "known_error": "In our tests of this method on magnetic insulators in which HSE06 gave a value, most of them with a U, the electronic permittivity was typically 5% from the measured one (12 crystals, whose mean errors reached 10%), and the static one typically 7% (15, many measured at room temperature, whose mean errors reached 21%), but no tested crystal had a moment on a 4d or 5d metal."}, "notes": ["Perturbation theory here doesn't take r²SCAN with spin, so the electronic permittivity is HSE06's, on the same structure.", "The indices and the reflectance, at normal incidence, hold well below the gap and above the vibrations, and the polarisability is by Clausius and Mossotti's relation. A single permittivity is a mean over directions, and the single index and the reflectance follow from the mean electronic permittivity. The principal indices are listed lowest first, and the birefringence is their spread.", "Tensors have x along a and y in the plane of a and b, and a Born tensor is that of the atom at its site's listed position, with a row for each direction of the field. An element's sites are numbered in the structure's order.", "The listed frequencies are harmonic, at Γ and transverse, with each degenerate set given once. Stability away from Γ wasn't calculated.", "The static permittivity is for a cell that keeps its shape, so it leaves out any part from a piezoelectric strain.", "The remaining notes are on the crystal's structure and ground state.", "The gap in r²SCAN+U may be too narrow, but a U on Mo or W can also open a gap in a crystal that is really a metal.", "r²SCAN+U can choose the wrong magnetic order, or give one to a crystal that really has none."], "caution": "Some of these results are doubtful; see the notes after them.", "values": {"static_permittivity": 27.1, "electronic_permittivity": 7.48, "ionic_permittivity": 19.6, "refractive_index": 2.74, "principal_refractive_indices": [2.634, 2.634, 2.928], "birefringence": 0.293, "reflectance_below_the_gap": 0.216, "electronic_polarisability_Å3_per_formula_unit": 14.9, "static_permittivity_tensor": [[30.1, 0, 0], [0, 30.1, 0], [0, 0, 21.3]], "electronic_permittivity_tensor": [[6.94, 0, 0], [0, 6.94, 0], [0, 0, 8.57]], "born_charges_e": [{"site": "Mn", "mean": 4.76, "tensor": [[4.53, -0.82, 0], [-0.82, 4.53, 0], [0, 0, 5.23]]}, {"site": "Ga", "mean": 3.95, "tensor": [[3.97, -0.42, 0], [-0.42, 3.97, 0], [0, 0, 3.91]]}, {"site": "Mo", "mean": 6.92, "tensor": [[6.68, -2.35, 0], [-2.35, 6.68, 0], [0, 0, 7.39]]}, {"site": "O1", "mean": -2.37, "tensor": [[-1.9, -0.71, -0.25], [-0.71, -1.9, -0.25], [-0.18, -0.18, -3.3]]}, {"site": "O2", "mean": -2.94, "tensor": [[-3.17, -1.95, -0.38], [-1.95, -3.17, -0.38], [-0.63, -0.63, -2.48]]}, {"site": "O3", "mean": -2.51, "tensor": [[-2.53, -1.28, 0.58], [-1.28, -2.53, 0.58], [0.75, 0.75, -2.48]]}], "infrared_active_frequencies_cm-1": [116, 162, 229, 261, 298, 302, 315, 347, 364, 367, 447, 462, 471, 514, 520, 534, 562, 573, 622, 626, 699, 767], "permittivity_that_each_adds": [1.86, 0.05, 3.5, 5.2, 0.02, 0.29, 0.55, 0.62, 0.98, 0.76, 2.9, 0.0, 0.03, 0.83, 0.6, 0.23, 0.95, 0.02, 0.0, 0.22, 0.02, 0.01], "other_optical_frequencies_cm-1": [154, 179, 230, 276, 285, 322, 378, 397, 436, 526, 577, 628, 636, 713, 796], "highest_polar_longitudinal_frequency_cm-1": 772}, "structure": {"cell": {"a": 4.508, "c": 8.978}, "sites": [["Mn", "2a", 0, 0, 0], ["Ga", "2a", 0, 0, 0.334], ["Mo", "2a", 0, 0, 0.6672], ["O", "4c", 0.1918, 0.1918, 0.8383], ["O", "4c", 0.1959, 0.1959, 0.1632], ["O", "4c", 0.2002, 0.2002, 0.4995]], "relaxed_in": "r²SCAN+U (U = 1.7 eV on Mn and 2.7 eV on Mo)", "starting_structure": "a calculated one from the Alexandria database"}, "ground_state": {"method": "r²SCAN+U", "program": "dft", "energy_above_hull_meV_per_atom": 39, "magnetic_order": "ferromagnetic"}, "notes_on_the_results": {"notes": ["Of the 19.6 that the ions add to the mean permittivity, 5.20 comes from the vibration at 261 cm⁻¹ (kinetic energy 55% Mo and 40% O), 3.50 from that at 229 cm⁻¹ (69% Ga and 24% O) and 2.90 from that at 447 cm⁻¹ (53% O and 46% Mn). The lowest vibration that adds 0.1 or more is at 116 cm⁻¹ (58% Mo and 34% Ga), and adds 1.86. The polar vibrations' mean frequency, weighted by what each adds and taken over inverse squares, is 242 cm⁻¹.", "The lowest optical vibration's kinetic energy is 58% Mo and 34% Ga, and the highest one's 100% O.", "Where the gap without exact exchange is narrow or closed, as it is here, HSE06's electronic permittivity can be far off.", "For comparison, the crystal was relaxed again and calculated wholly in PBEsol, with a U of 3.9 eV on Mn and 4.38 eV on Mo. Its volume there is 0.2% larger. Its gap on the k-mesh is then 0.79 eV. That gives a mean electronic permittivity of 8.86 and a static one of 26.6, with the lowest vibration at 115 cm⁻¹. That relaxation, and any run in PBEsol with phonons or Berry phases, count in this record's times, but not in its values.", "The remaining notes are on the crystal's structure and ground state.", "The gap depends on the magnetic order: on the k-points of the final runs in r²SCAN+U, an order with opposed spins at +1.6 meV per Mn or Mo atom has a gap about 0.5 eV wider than the given order's."]}, "run_times": {"this_property": ["r²SCAN+U finite-difference Γ-point phonons with their ground state (18 atoms, 128 k-points, spin-polarised): 6.3 min on 16 vCPUs (Intel Xeon).", "r²SCAN+U single point with Berry-phase polarisation, 22 runs (18 atoms, 320 k-points, spin-polarised): 9 s to 1.8 min each on 16 vCPUs, summing to 19 min.", "HSE06 single point (18 atoms, 75 k-points, spin-polarised): 77 s on 16 vCPUs (AMD EPYC).", "HSE06 DFPT permittivity and Born charges with their ground state (18 atoms, 75 k-points, further k-points of its own for the field's response, spin-polarised): 7.8 min on 32 vCPUs (Intel Xeon).", "PBEsol+U single point, 6 runs (18 atoms, spin-polarised): from 6 s (36 k-points, light settings) to 45 s (256 k-points) on 4 vCPUs (AMD EPYC), summing to 95 s.", "PBEsol+U search for the lowest filling of the orbitals, 2 runs (18 atoms, 18 k-points, spin-polarised, light settings): 6 to 30 s each on 4 vCPUs (AMD EPYC).", "PBEsol+U relaxation (18 atoms, 100 k-points, spin-polarised, 5 steps): 24 s on 16 vCPUs (Intel Xeon).", "PBEsol+U single point with band energies (18 atoms, 192 k-points, bands at 74 k-points, spin-polarised): 11 s on 16 vCPUs (AMD EPYC).", "PBEsol+U single point with band energies (18 atoms, 192 k-points, bands at 18 k-points, spin-polarised): 17 s on 4 vCPUs (AMD EPYC).", "PBEsol+U DFPT Γ-point phonons, permittivity and Born charges with their ground state (18 atoms, 128 k-points, further k-points of its own for the field's response, spin-polarised): 4.1 min on 16 vCPUs (Intel Xeon).", "Together these used 13 vCPU-hours."]}}